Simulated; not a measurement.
{"series": "Wet etching of Si(NHSiH₃)₂(NH₂)–NHSiH₃, with 3 further water molecules", "what_changes": "the etchant", "about": "These values are gathered from the members' own records, and the series may have further members that aren't given here. A pair of members is compared in the methods that have both. The methods disagree on it if two put it in opposite orders, each by more than any stated margin, and it's otherwise too close to tell if one is within that margin. Signs are counted likewise. A percentage is null where the mean size is within the margin. Agreement between methods doesn't show that they're right.", "quantities": [{"quantity": "the free-energy barrier at 25 °C, in kJ/mol, as the largest rise from the separate reactants, their complex or an intermediate", "methods_and_checks": ["Each cluster is a free molecule, whose name gives the bond that breaks after a dash, or as atoms 1 and 2 of its SMILES, and one step's rate isn't a film's etch rate. The functionals' values are def2-TZVPD single points by PySCF 2.15.1, in SMD water unless another continuum is named, on B3LYP-D4's structures, which a learned potential proposed, and with B3LYP-D4's vibrations. Any CCSD(T) is Psi4 1.11's DLPNO, with MP2's correction to the basis limit and ωB97M-V's solvation. The separate reactants are the cluster alone, and the etchant with its waters, each at 1 mol/L but for water, which is pure. Every method's barrier is along the path whose top is the lowest found by ωB97M-V, though it may start from a minimum beside that path, and every method's highest free energy is on that same path, which needn't be the lowest by the other methods. These calculations missed their check against measurements. ωB97M-V's barriers are 13 kJ/mol (17%) off on average for molecules in water, and order 49 of 53 clearly different pairs rightly, but its differences are about as far off as the measured ones are large. Against films' etch rates it's 27 kJ/mol (30%) off for Si, Ge and their compounds, and 44 (54%) too low for metals' oxides. It orders only 24 of 35 clear pairs of films rightly, and wrongly makes nitride faster than silica in dilute HF, and Ge slower than Si in H₂O₂.", {"for": ["OH⁻", "H₃O⁺ (hydrolysis)", "water, helped by NH₃", "OH⁻ with N(CH₃)₄⁺"], "about": "Water's own path also runs in such a bath, so a barrier above water's doesn't mean that this etchant slows the step."}, {"for": ["two HF", "HF with H₃O⁺", "F⁻ with NH₄⁺", "HF₂⁻ with NH₄⁺", "HF with HCl", "HF with H₃PO₄", "OH⁻ with N(CH₃)₄⁺"], "about": "The etchant's parts start together, and the cost of bringing them together from a dilute bath is left out."}]}, {"quantity": "the path's highest free energy above the separate reactants at 25 °C, in kJ/mol", "methods_and_checks": ["Each cluster is a free molecule, whose name gives the bond that breaks after a dash, or as atoms 1 and 2 of its SMILES, and one step's rate isn't a film's etch rate. The functionals' values are def2-TZVPD single points by PySCF 2.15.1, in SMD water unless another continuum is named, on B3LYP-D4's structures, which a learned potential proposed, and with B3LYP-D4's vibrations. Any CCSD(T) is Psi4 1.11's DLPNO, with MP2's correction to the basis limit and ωB97M-V's solvation. The separate reactants are the cluster alone, and the etchant with its waters, each at 1 mol/L but for water, which is pure. Every method's barrier is along the path whose top is the lowest found by ωB97M-V, though it may start from a minimum beside that path, and every method's highest free energy is on that same path, which needn't be the lowest by the other methods. These calculations missed their check against measurements. ωB97M-V's barriers are 13 kJ/mol (17%) off on average for molecules in water, and order 49 of 53 clearly different pairs rightly, but its differences are about as far off as the measured ones are large. Against films' etch rates it's 27 kJ/mol (30%) off for Si, Ge and their compounds, and 44 (54%) too low for metals' oxides. It orders only 24 of 35 clear pairs of films rightly, and wrongly makes nitride faster than silica in dilute HF, and Ge slower than Si in H₂O₂.", {"for": ["OH⁻", "H₃O⁺ (hydrolysis)", "water, helped by NH₃", "OH⁻ with N(CH₃)₄⁺"], "about": "Water's own path also runs in such a bath, so a barrier above water's doesn't mean that this etchant slows the step."}, {"for": ["two HF", "HF with H₃O⁺", "F⁻ with NH₄⁺", "HF₂⁻ with NH₄⁺", "HF with HCl", "HF with H₃PO₄", "OH⁻ with N(CH₃)₄⁺"], "about": "The etchant's parts start together, and the cost of bringing them together from a dilute bath is left out."}], "members": [{"member": "water", "ωB97M-V": 85.8, "PBE0-D3(BJ)": 80.5, "r²SCAN-D4": 74.7, "LC-ωPBE-D3(BJ)": 83.1}, {"member": "OH⁻", "ωB97M-V": 55.1, "PBE0-D3(BJ)": 57.6, "r²SCAN-D4": 50.4, "LC-ωPBE-D3(BJ)": 59.8}, {"member": "H₃O⁺ (hydrolysis)", "ωB97M-V": 17.9, "PBE0-D3(BJ)": 17.4, "r²SCAN-D4": 18.0, "LC-ωPBE-D3(BJ)": 16.2}, {"member": "HF", "ωB97M-V": 31.9, "PBE0-D3(BJ)": 29.4, "r²SCAN-D4": 17.7, "LC-ωPBE-D3(BJ)": 29.9}, {"member": "F⁻", "ωB97M-V": 77.3, "PBE0-D3(BJ)": 83.0, "r²SCAN-D4": 69.8, "LC-ωPBE-D3(BJ)": 89.1}, {"member": "HF₂⁻", "ωB97M-V": 54.8, "PBE0-D3(BJ)": 52.1, "r²SCAN-D4": 36.6, "LC-ωPBE-D3(BJ)": 57.0}, {"member": "two HF", "ωB97M-V": 16.3, "PBE0-D3(BJ)": 22.6, "r²SCAN-D4": 11.2, "LC-ωPBE-D3(BJ)": 20.9}, {"member": "H₂F₃⁻", "ωB97M-V": 22.5, "PBE0-D3(BJ)": 30.5, "r²SCAN-D4": 17.6, "LC-ωPBE-D3(BJ)": 29.7}, {"member": "HF with H₃O⁺", "ωB97M-V": -8.0, "PBE0-D3(BJ)": -0.9, "r²SCAN-D4": -5.1, "LC-ωPBE-D3(BJ)": -4.9}, {"member": "F⁻ with NH₄⁺", "ωB97M-V": 59.1, "PBE0-D3(BJ)": 60.8, "r²SCAN-D4": 58.1, "LC-ωPBE-D3(BJ)": 63.4}, {"member": "HF₂⁻ with NH₄⁺", "ωB97M-V": 28.4, "PBE0-D3(BJ)": 31.0, "r²SCAN-D4": 22.6, "LC-ωPBE-D3(BJ)": 28.7}, {"member": "HF with HCl", "ωB97M-V": -15.8, "PBE0-D3(BJ)": -5.2, "r²SCAN-D4": -10.7, "LC-ωPBE-D3(BJ)": -10.1}, {"member": "HF with H₃PO₄", "ωB97M-V": 22.0, "PBE0-D3(BJ)": 21.6, "r²SCAN-D4": 16.5, "LC-ωPBE-D3(BJ)": 20.5}, {"member": "H₃PO₄", "ωB97M-V": 19.2, "PBE0-D3(BJ)": 17.7, "r²SCAN-D4": 17.2, "LC-ωPBE-D3(BJ)": 16.5}, {"member": "H₂PO₄⁻", "ωB97M-V": 37.0, "PBE0-D3(BJ)": 36.0, "r²SCAN-D4": 32.2, "LC-ωPBE-D3(BJ)": 33.3}, {"member": "water, helped by NH₃", "ωB97M-V": 69.9, "PBE0-D3(BJ)": 60.2, "r²SCAN-D4": 55.4, "LC-ωPBE-D3(BJ)": 63.6}, {"member": "OH⁻ with N(CH₃)₄⁺", "ωB97M-V": 45.0, "PBE0-D3(BJ)": 47.6, "r²SCAN-D4": 45.3, "LC-ωPBE-D3(BJ)": 47.5}, {"member": "HO₂⁻, keeping its O–O bond", "ωB97M-V": 66.7, "PBE0-D3(BJ)": 66.0, "r²SCAN-D4": 55.7, "LC-ωPBE-D3(BJ)": 73.1}]}, {"quantity": "the free energy of the whole reaction with the neutral reagent, between separate molecules with no explicit water at 25 °C, in kJ/mol", "methods_and_checks": ["Each cluster is a free molecule, whose name gives the bond that breaks after a dash, or as atoms 1 and 2 of its SMILES, and one step's rate isn't a film's etch rate. The functionals' values are def2-TZVPD single points by PySCF 2.15.1, in SMD water unless another continuum is named, on B3LYP-D4's structures, which a learned potential proposed, and with B3LYP-D4's vibrations. Any CCSD(T) is Psi4 1.11's DLPNO, with MP2's correction to the basis limit and ωB97M-V's solvation. The separate reactants are the cluster alone, and the etchant with its waters, each at 1 mol/L but for water, which is pure.", "Against eight measured equilibria, ωB97M-V's net reactions are 28 kJ/mol (109%) too favourable for the four in which HF replaces a borate's OH, and 6 (47%) off on average for the rest.", {"for": ["HF"], "about": "Against the NBS tables (Wagman et al., J. Phys. Chem. Ref. Data 11, Suppl. 2, 1982), ωB97M-V in SMD hydrates a lone HF 14 kJ/mol (43%) too weakly, and a water 4 kJ/mol (16%) too strongly, which by itself makes the side with HF too high."}], "members": [{"member": "water", "ωB97M-V": -39.2, "PBE0-D3(BJ)": -34.1, "r²SCAN-D4": -42.6, "LC-ωPBE-D3(BJ)": -31.7, "CCSD(T)": -39.2, "ωB97M-V in C-PCM": -44.3}, {"member": "HF", "ωB97M-V": -82.4, "PBE0-D3(BJ)": -76.0, "r²SCAN-D4": -86.7, "LC-ωPBE-D3(BJ)": -74.7, "CCSD(T)": -81.3, "ωB97M-V in C-PCM": -83.8}, {"member": "H₃PO₄", "note": "The form of N[Si](N[SiH3])(N[SiH3])OP(=O)(O)O that is used has NH₃(Si) and O(P) in place of the named form's NH₂(Si) and OH(P), since none was found that is clearly lower by ωB97M-V.", "ωB97M-V": -59.3, "PBE0-D3(BJ)": -60.3, "r²SCAN-D4": -65.7, "LC-ωPBE-D3(BJ)": -60.6, "CCSD(T)": -60.9, "ωB97M-V in C-PCM": -51.6}], "agreement": {"margin": 4.0, "all methods": {"on_each_member's_sign": {"agree": 3, "disagree": 0}, "on_each_pair's_order": {"agree": 3, "disagree": 0}}, "PBE0-D3(BJ) against ωB97M-V": {"on_each_member's_sign": {"agree": 3, "disagree": 0}, "on_each_pair's_order": {"agree": 3, "disagree": 0}, "mean_difference": 3.5, "mean_absolute_difference_as_percent_of_the_mean_size": 6.9, "mean_absolute_difference_in_changes_between_members_as_percent_of_their_mean_size": 17.1}, "r²SCAN-D4 against ωB97M-V": {"on_each_member's_sign": {"agree": 3, "disagree": 0}, "on_each_pair's_order": {"agree": 3, "disagree": 0}, "mean_difference": -4.7, "mean_absolute_difference_as_percent_of_the_mean_size": 7.8, "mean_absolute_difference_in_changes_between_members_as_percent_of_their_mean_size": 6.9}, "LC-ωPBE-D3(BJ) against ωB97M-V": {"on_each_member's_sign": {"agree": 3, "disagree": 0}, "on_each_pair's_order": {"agree": 3, "disagree": 0}, "mean_difference": 4.63, "mean_absolute_difference_as_percent_of_the_mean_size": 9.1, "mean_absolute_difference_in_changes_between_members_as_percent_of_their_mean_size": 20.8}, "CCSD(T) against ωB97M-V": {"on_each_member's_sign": {"agree": 3, "disagree": 0}, "on_each_pair's_order": {"agree": 3, "disagree": 0}, "mean_difference": -0.167, "mean_absolute_difference_as_percent_of_the_mean_size": 1.5, "mean_absolute_difference_in_changes_between_members_as_percent_of_their_mean_size": 6.3}, "ωB97M-V in C-PCM against ωB97M-V": {"on_each_member's_sign": {"agree": 3, "disagree": 0}, "on_each_pair's_order": {"agree": 3, "disagree": 0}, "mean_difference": 0.4, "mean_absolute_difference_as_percent_of_the_mean_size": 7.8, "mean_absolute_difference_in_changes_between_members_as_percent_of_their_mean_size": 29.6}}}]}